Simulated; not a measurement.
{"formula": "Cs3Rb2I5", "space_group": "C2/m", "property": "effective masses", "method": {"name": "r²SCAN+rVV10 without spin–orbit coupling or phonons, as the bare bands' conductivity masses, averaged over each edge's carriers at 300 K", "program": "The DFT code and BoltzTraP2 26.3.1", "known_error": "In our tests against HSE06 with spin–orbit coupling, r²SCAN's mean masses were 8% off for the electrons of 12 semiconductors and 13% off for the holes of nine, which were mostly too light."}, "notes": ["A carrier's mass is the harmonic mean over directions.", "The distance to the next band is the least at one k-point, among the states within 0.1 eV of the edge.", "Spin–orbit coupling on its heavy atoms can change the masses markedly.", "The remaining notes are on the crystal's structure and ground state.", "The gap of a halide in r²SCAN+rVV10 is typically 25 to 35% too narrow, by our tests.", "With spin–orbit coupling a gap in r²SCAN+rVV10 is usually too narrow, so it needn't be nearer the real one than the gap without."], "structure": {"cell": {"a": 17.621, "b": 5.316, "c": 13.07, "beta": 119.62}, "sites": [["Cs", "2a", 0, 0, 0], ["Cs", "4i", 0.206, 0, 0.7975], ["Rb", "4i", 0.4019, 0, 0.5952], ["I", "2c", 0, 0, 0.5], ["I", "4i", 0.1959, 0, 0.3132], ["I", "4i", 0.4031, 0, 0.1102]], "relaxed_in": "r²SCAN+rVV10", "starting_structure": "a calculated one from the Alexandria database"}, "values": {"electron_mass_mₑ": 0.35, "electron_masses_by_direction_mₑ": {"at 8° from a": 0.36, "across that direction": 0.35}, "electron_density_of_states_mass_mₑ": 0.35, "effective_density_of_conduction_states_at_300_K_per_cm3": 5.1e+18, "conduction_bottom_at": "Γ", "distance_to_the_next_conduction_band_eV": 0.76, "hole_mass_mₑ": 2.9, "hole_masses_by_direction_mₑ": {"at 19° from the normal to the bc plane": 2.7, "along b": 2.8, "at 19° from c": 3.2}, "hole_density_of_states_mass_mₑ": 5.3, "effective_density_of_valence_states_at_300_K_per_cm3": 3e+20, "valence_top_at": "Γ", "distance_to_the_next_valence_band_eV": 0.0}, "ground_state": {"method": "r²SCAN+rVV10", "program": "dft", "energy_above_hull_meV_per_atom": 28, "magnetic_order": "none"}, "run_times": {"this_property": ["r²SCAN+rVV10 single point with band energies, 6 runs (10 atoms, 24 k-points): from 9 s (bands at 35 k-points) to 46 s (bands at 256 k-points) on 16 vCPUs (Intel Xeon), summing to 2.6 min.", "BoltzTraP2, band interpolation and Boltzmann transport (10 atoms, 13 bands, 576 irreducible k-points): 20 s on 4 vCPUs (AMD EPYC).", "Together these used 43 vCPU-minutes."]}}